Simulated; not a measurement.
{"formula": "Mg2Ag3Zn2", "space_group": "C2/m", "property": "Bader charges", "method": {"name": "r²SCAN, with Bader's analysis of the density", "program": "our DFT code", "known_error": "In our tests on over 100 crystals, our DFT code's and VASP's mean charges of an element differed by 0.01 e in the median, and by about 0.3 e at most, in perchlorates, where our DFT code's match a calculation with all the electrons."}, "notes": ["A Bader charge is not an oxidation state: in a salt it's usually smaller, and in an alloy it also counts how the atoms share the space.", "Our own script averages the atoms' charges, and gives any maximum of the density on a bond between two like atoms of a non-metal or metalloid to those atoms.", "Electrons between the atoms, as in an electride, count as an atom's unless the density has a maximum there."], "caution": "The crystal's structure or ground state is in some doubt; see the notes after the results.", "structure": {"cell": {"a": 9.617, "b": 4.494, "c": 5.446, "beta": 86.86}, "sites": [["Mg", "4i", 0.4134, 0, 0.2766], ["Ag", "2a", 0, 0, 0], ["Ag", "4i", 0.2865, 0, 0.8196], ["Zn", "4i", 0.1271, 0, 0.4156]], "relaxed_in": "r²SCAN", "starting_structure": "a calculated one from the Alexandria database"}, "values": {"mean_charges_e": {"Mg": 1.56, "Ag": -0.79, "Zn": -0.38}, "mean_basin_volumes_Å3": {"Mg": 6.2, "Ag": 22.8, "Zn": 18.4}}, "ground_state": {"method": "r²SCAN", "program": "our DFT code", "energy_above_hull_meV_per_atom": 40, "magnetic_order": "none"}, "notes_on_the_results": {"notes": ["The remaining notes are on the crystal's structure and ground state.", "The crystal's relaxation moved far from the starting structure."]}, "run_times": {"this_property": ["Our DFT code, r²SCAN single point with Bader charges (7 atoms, 972 k-points): 19 s on 16 vCPUs (Intel Xeon)."]}}